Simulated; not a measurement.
{"formula": "Cd2TeS", "space_group": "R3m", "property": "large polarons", "method": {"name": "r²SCAN+rVV10, by Fröhlich's model and Feynman's solution of it, from the band masses, the Born charges and the vibrations at Γ, with the response to a field in r²SCAN", "program": "dft", "known_error": "In our tests on six simple semiconductors and halides, the electrons' coupling lay within 20% of the value that follows from measurements in five (listed by Devreese, arXiv:cond-mat/0004497) and was half of it in CuCl (whose measured phonon we took from memory), and holes, edges of d or f bands and compounds of Pb, Bi or Po weren't tested."}, "notes": ["Spin–orbit coupling is left out. Where an edge is made of the levels of Te, other than s levels, it can change that carrier's mass severalfold, and the other values change with the mass.", "Masses are in electron masses, at the polar phonons' energy from each band edge, and α is the Fröhlich coupling. The model leaves out short-range forces, which can trap a carrier whatever its α.", "The remaining notes are on the crystal's structure and ground state.", "The ground state's two gaps alone don't show whether spin–orbit coupling has inverted the bands.", "With spin–orbit coupling a gap in r²SCAN+rVV10 is usually too narrow, unless the bands are inverted, so it needn't be nearer the real one than the gap without."], "caution": "Some of these results are doubtful; see the notes after them.", "values": {"electron_frohlich_coupling": 0.364, "electron_polaron_binding_meV": 10, "electron_polaron_mass_m_e": 0.11, "hole_frohlich_coupling": 0.823, "hole_polaron_binding_meV": 23, "hole_polaron_mass_m_e": 0.68, "mean_longitudinal_polar_phonon_meV": 28}, "structure": {"cell": {"a": 4.365, "c": 21.5}, "sites": [["Cd", "3a", 0, 0, 0], ["Cd", "3a", 0, 0, 0.4827], ["Te", "3a", 0, 0, 0.6138], ["S", "3a", 0, 0, 0.1175]], "relaxed_in": "r²SCAN+rVV10", "starting_structure": "a calculated one from the Alexandria database"}, "ground_state": {"method": "r²SCAN+rVV10", "program": "dft", "energy_above_hull_meV_per_atom": 52, "magnetic_order": "none"}, "notes_on_the_results": {"notes": ["ε∞ is 6.88 and ε₀ is 10.5, and 1/ε∞ − 1/ε₀, as a mean over directions, is 0.0501. The longitudinal polar modes that screen most lie between 20 and 35 meV.", "Electrons, at Γ: the conductivity mass is 0.11, and α uses ⟨√m⟩² = 0.11. Summed over the polar modes, α is 0.36, and with a mean phonon of 28 meV the length √(ħ/2mω) is 35.8 Å. The polaron is bound by 10.2 meV, and its mass is 0.11.", "Holes, at Γ: the conductivity mass is 0.57, and α uses ⟨√m⟩² = 0.54, over 2 bands. Summed over the polar modes, α is 0.82, and with a mean phonon of 28 meV the length √(ħ/2mω) is 15.9 Å. The polaron is bound by 23.2 meV, and its mass is 0.68. With the band's anisotropy, the coupling is taken to add to the polaron's mass as α = 0.99 would in a round band. By direction and band, the masses run from about 0.083 to 4.7 or more, so one mass stands for them only roughly.", "With so narrow a calculated gap, ε∞ and a light band's mass can be far off, and the polarons' values with them.", "Spin–orbit coupling more than halves the gap in r²SCAN+rVV10, so these values, which leave it out, may be far off.", "The remaining notes are on the crystal's structure and ground state.", "Another structure of this formula, one from Alexandria in space group I-42d, lies 33 meV per atom below the crystal.", "In r²SCAN+rVV10, a gap as narrow as this crystal's is often half the real one, or less."]}, "run_times": {"this_property": ["r²SCAN+rVV10 finite-difference Γ-point phonons with their ground state (4 atoms, 392 k-points): 27 s on 16 vCPUs (AMD EPYC).", "r²SCAN DFPT permittivity and Born charges with their ground state (4 atoms, 392 k-points, further k-points of its own for the field's response): 26 s on 16 vCPUs (AMD EPYC).", "r²SCAN+rVV10 single point with band energies (4 atoms, 196 k-points, bands at 56 k-points): 12 s on 4 vCPUs (AMD EPYC).", "Together these used 15 vCPU-minutes."]}}